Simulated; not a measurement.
{"material": "amorphous La₃₉Si₃₂Al₂₉ oxynitride with 47% N", "family": "silicate glasses and oxynitrides", "design": {"base": "Si", "second": "Al", "second_percent": 29, "third": "La", "third_percent": 39, "fourth": null, "fourth_percent": 0, "nitrogen": 47}, "nominal_atomic_percent": {"Al": 12.37, "La": 16.64, "N": 26.95, "O": 30.39, "Si": 13.65}, "method": "One cell of this glass, which learned potentials quenched from the melt and DFT then relaxed. One cell's values scatter about the glass's. Springs kept the hot anions from pairing. So fast a quench leaves more disorder than a real glass has, and the composition may really crystallise or unmix. VASP then calculated the cells in r²SCAN+rVV10 at one k-point, without spin. A cell counts as relaxed if no force is over 0.15 eV/Å. A learned potential proposes how the ions follow a strain or a field, and directions in which it slides are pinned. That can leave one cell's modulus a fifth too high. The moduli are Voigt's averages, an upper bound. Neighbours are counted within 1.32 times the cation's usual distance to its three nearest anions, and their means are over the cations. The mean bond length averages each kind of bond's median. The formation energy is from the elements' crystals and molecules, whose runs had their own cutoff and k-meshes, with no correction. The electrons' responses are plain r²SCAN's. The spectrum is of independent electrons on a finer mesh, with the empty bands raised by HSE06's shift. Tauc's line is fitted where α is 30,000 to 200,000 per cm, and no gap is given where it ends well below the cells' lowest transitions. The index is at 633 nm, from ε∞ in a finite field, with that spectrum's dispersion.", "check_against_measurements": {"summary": "Against measurements on dense films and bulk glasses of oxides and oxynitrides, this method's mean error, and its root-mean-square error in a change, were: density 1% low and 5% (45 cases); Young's modulus 18% low and 21% (29 cases); index 1% high and 3% (34 cases); dielectric constant κ 3% low and 37% (76 cases); Tauc gap 13% low and 23% (31 cases, and 1 with no value). Over amorphous materials of all sorts, they were 1% high and 2% for 50 bond lengths, and 1% high and 13% for 53 coordination numbers. No formation energy or thermal conductivity was compared.", "properties": {"density": {"bar": "met", "least_change_taken_as_resolved": "12%"}, "Young's modulus": {"bar": "missed, with an error in a change of 21% (23% among films), against a bar of 11% and 64% for predicting no change", "least_change_taken_as_resolved": "26%"}, "refractive index": {"bar": "missed, with an error in a change of 4.1% among films, against a bar of 3.5% and 19% for predicting no change", "least_change_taken_as_resolved": "7%"}, "dielectric constant κ": {"bar": "missed, with an error in a change of 37% (45% among films), against a bar of 15% and 90% for predicting no change", "least_change_taken_as_resolved": "45%"}, "Tauc gap": {"bar": "missed, with an error in a change of 23%, against a bar of 9% and 39% for predicting no change", "least_change_taken_as_resolved": "26%"}, "mean bond length": {"bar": "missed, with an error in a change of 2.7% among films, against a bar of 2% and 22% for predicting no change", "least_change_taken_as_resolved": "4%"}, "mean coordination number": {"bar": "missed, with an error in a change of 13% (15% among films), against a bar of 10% and 69% for predicting no change", "least_change_taken_as_resolved": "17%"}}}, "known_limit": "In the comparison with measurements, five of nine films with much La or Zr had a calculated κ of 1.6 to 1.8 times the measured one, though two of LaLuO₃ had a third too little. So a rise in κ that comes from adding either may not be real.", "atoms_in_the_cell": {"Al": 12, "La": 17, "N": 27, "O": 31, "Si": 14}, "density_g_per_cm3": 4.526, "youngs_modulus_gpa": 85.088, "mean_coordination": 4.907, "mean_bond_length_angstrom": 2.15, "formation_energy_ev_per_atom": -2.402, "static_dielectric_constant": 15.327, "refractive_index": 2.042, "tauc_gap_ev": 3.866, "bulk_modulus_gpa": 87.959, "shear_modulus_gpa": 31.778, "electronic_dielectric_constant": 4.011, "hse06_gap_between_levels_at_gamma_ev": 3.545, "failures": [], "structure_from_the_learned_potential": {"cubic_cell_side_angstrom": 11.339, "positions_angstrom": {"Al": [[3.995, 11.203, 1.309], [7.446, 0.402, 0.6], [8.452, 0.954, 9.15], [3.817, 7.717, 7.958], [6.34, 10.08, 5.776], [9.089, 9.126, 5.247], [6.453, 9.541, 1.341], [0.29, 1.402, 8.972], [9.196, 2.226, 2.612], [0.317, 4.8, 7.918], [10.549, 10.659, 7.286], [2.051, 0.799, 10.622]], "La": [[2.535, 5.989, 5.697], [8.903, 1.582, 6.017], [2.695, 7.915, 0.129], [3.303, 3.824, 8.552], [7.661, 7.142, 7.575], [6.254, 1.561, 3.417], [9.466, 5.137, 4.73], [3.285, 3.059, 3.692], [1.125, 0.066, 2.956], [5.021, 10.627, 9.243], [3.927, 8.633, 3.841], [2.382, 10.549, 6.429], [5.341, 2.459, 0.261], [0.486, 3.9, 0.161], [10.602, 10.502, 11.016], [5.974, 5.661, 2.246], [9.967, 7.284, 1.976]], "N": [[8.326, 10.191, 1.03], [5.484, 3.911, 7.072], [7.165, 8.576, 5.376], [2.87, 8.916, 9.021], [4.8, 5.423, 4.693], [9.996, 3.629, 1.762], [9.668, 7.618, 6.0], [8.817, 9.106, 3.452], [5.115, 3.415, 2.343], [1.045, 11.016, 9.308], [3.8, 0.522, 10.94], [1.535, 2.428, 9.834], [7.875, 2.547, 8.331], [5.535, 7.945, 8.665], [6.09, 8.34, 2.666], [6.874, 0.454, 5.56], [5.318, 1.383, 7.923], [1.477, 3.691, 6.865], [4.722, 10.532, 6.443], [0.419, 8.389, 10.298], [7.902, 2.082, 1.16], [0.568, 5.482, 9.62], [5.865, 11.318, 1.554], [7.624, 4.889, 0.551], [0.332, 9.159, 7.488], [8.054, 5.317, 9.062], [8.117, 6.512, 3.314]], "O": [[4.579, 1.748, 5.18], [0.074, 6.148, 3.569], [10.11, 3.918, 7.84], [3.322, 8.097, 6.223], [0.932, 0.485, 0.655], [5.616, 9.117, 11.14], [1.64, 1.427, 5.128], [1.732, 4.339, 2.407], [2.637, 6.78, 3.147], [9.937, 10.622, 5.646], [0.012, 1.156, 7.179], [7.307, 7.31, 10.656], [5.473, 3.449, 9.606], [10.063, 7.309, 8.568], [4.707, 6.686, 11.165], [3.311, 6.004, 7.872], [7.16, 0.427, 10.203], [0.943, 6.473, 1.128], [9.72, 6.532, 10.989], [8.277, 2.736, 4.049], [9.021, 10.997, 8.081], [7.411, 5.379, 5.928], [10.755, 2.869, 5.179], [9.44, 3.554, 10.456], [3.238, 9.612, 1.682], [3.268, 0.995, 2.508], [9.674, 0.515, 2.924], [10.078, 1.189, 9.821], [0.429, 6.295, 6.887], [2.088, 9.918, 4.362], [10.822, 9.729, 1.955]], "Si": [[8.679, 3.562, 0.642], [1.229, 9.312, 9.031], [10.984, 6.875, 9.902], [1.373, 5.903, 2.597], [5.86, 4.893, 5.834], [5.728, 7.661, 10.329], [10.858, 7.644, 7.134], [7.423, 8.052, 3.695], [8.858, 3.873, 8.898], [8.131, 5.899, 10.633], [0.714, 2.409, 6.045], [5.316, 0.853, 6.325], [6.14, 2.851, 8.216], [9.322, 10.304, 2.417]]}}, "structure_relaxed_by_dft": {"cubic_cell_side_angstrom": 11.319, "positions_angstrom": {"Al": [[3.986, 11.205, 1.312], [7.433, 0.412, 0.61], [8.422, 0.938, 9.125], [3.816, 7.712, 7.942], [6.344, 10.057, 5.816], [9.079, 9.113, 5.247], [6.444, 9.536, 1.341], [0.279, 1.408, 8.947], [9.207, 2.235, 2.632], [0.324, 4.776, 7.899], [10.53, 10.616, 7.301], [2.031, 0.811, 10.602]], "La": [[2.521, 5.984, 5.672], [8.911, 1.572, 6.006], [2.687, 7.937, 0.167], [3.287, 3.832, 8.559], [7.64, 7.114, 7.565], [6.273, 1.571, 3.423], [9.475, 5.104, 4.728], [3.283, 3.06, 3.703], [1.146, 0.018, 2.936], [4.98, 10.626, 9.245], [3.936, 8.599, 3.841], [2.377, 10.531, 6.424], [5.338, 2.47, 0.251], [0.459, 3.885, 0.144], [10.557, 10.481, 10.984], [5.949, 5.65, 2.255], [9.966, 7.263, 1.992]], "N": [[8.314, 10.183, 1.028], [5.454, 3.919, 7.056], [7.158, 8.565, 5.37], [2.878, 8.919, 9.001], [4.766, 5.425, 4.672], [9.964, 3.664, 1.782], [9.649, 7.593, 5.983], [8.812, 9.094, 3.451], [5.124, 3.405, 2.349], [1.037, 11.005, 9.267], [3.781, 0.535, 10.918], [1.536, 2.433, 9.792], [7.853, 2.534, 8.301], [5.537, 7.94, 8.643], [6.088, 8.336, 2.667], [6.866, 0.459, 5.585], [5.276, 1.395, 7.922], [1.494, 3.677, 6.831], [4.712, 10.512, 6.44], [0.429, 8.372, 10.282], [7.89, 2.082, 1.196], [0.57, 5.456, 9.603], [5.848, 11.311, 1.552], [7.59, 4.886, 0.555], [0.342, 9.124, 7.474], [8.034, 5.303, 9.05], [8.113, 6.5, 3.312]], "O": [[4.567, 1.736, 5.165], [0.166, 6.108, 3.596], [10.096, 3.892, 7.825], [3.333, 8.076, 6.209], [0.888, 0.518, 0.637], [5.582, 9.104, 11.131], [1.632, 1.403, 5.097], [1.765, 4.309, 2.32], [2.709, 6.749, 3.016], [9.914, 10.611, 5.66], [0.012, 1.166, 7.155], [7.294, 7.31, 10.645], [5.473, 3.476, 9.587], [10.055, 7.276, 8.56], [4.677, 6.672, 11.13], [3.281, 6.008, 7.851], [7.128, 0.466, 10.2], [0.904, 6.457, 1.1], [9.707, 6.509, 10.985], [8.277, 2.748, 4.068], [8.993, 10.919, 8.104], [7.399, 5.353, 5.908], [10.748, 2.872, 5.146], [9.401, 3.541, 10.45], [3.196, 9.638, 1.697], [3.244, 1.01, 2.499], [9.671, 0.515, 2.931], [10.048, 1.194, 9.787], [0.416, 6.256, 6.861], [2.078, 9.862, 4.37], [10.815, 9.697, 1.939]], "Si": [[8.652, 3.568, 0.668], [1.231, 9.294, 9.016], [10.981, 6.855, 9.897], [1.407, 5.876, 2.543], [5.835, 4.889, 5.81], [5.712, 7.655, 10.306], [10.84, 7.618, 7.118], [7.42, 8.038, 3.691], [8.834, 3.856, 8.881], [8.114, 5.889, 10.62], [0.719, 2.394, 6.021], [5.301, 0.852, 6.325], [6.121, 2.859, 8.191], [9.314, 10.286, 2.409]]}}, "run_times": ["melt and quench on the learned potential PET-MAD-S 1.6 (with VASP's single points, to correct its pressure), 6 runs (101 to 103 atoms): 6,957 to 11,272 s each on 4 vCPUs (AMD EPYC).", "r²SCAN+rVV10 relaxation in VASP, 6 runs (101 to 103 atoms): 477 to 1,754 s each on 16 vCPUs (AMD EPYC, Intel Xeon).", "r²SCAN response to a field in VASP, 4 runs (101 to 103 atoms): 2,200 to 3,577 s each on 16 vCPUs (AMD EPYC).", "r²SCAN+rVV10 force constants in VASP, 4 runs (101 to 103 atoms): 580 to 1,384 s each on 16 vCPUs (AMD EPYC, Intel Xeon).", "r²SCAN+rVV10 elastic constants in VASP, 6 runs (101 to 103 atoms): 1,128 to 2,119 s each on 16 vCPUs (AMD EPYC, Intel Xeon).", "HSE06 levels in VASP, 4 runs (101 to 103 atoms): 283 to 389 s each on 16 vCPUs (AMD EPYC, Intel Xeon).", "r²SCAN optical spectrum in VASP, 4 runs (101 to 103 atoms): 677 to 1,428 s each on 16 vCPUs (AMD EPYC, Intel Xeon)."]}